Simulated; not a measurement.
{"formula": "C22H18CuLu2N2O18", "space_group": "P-1", "property": "effective masses", "method": {"name": "r²SCAN+rVV10 without spin–orbit coupling or phonons, as the bare bands' conductivity masses, averaged over each edge's carriers at 300 K", "program": "The DFT code and BoltzTraP2 26.3.1"}, "notes": ["A carrier's mass is the harmonic mean over directions.", "The distance to the next band is the least at one k-point, among the states within 0.1 eV of the edge.", "A density-of-states mass is that of one band with both spins which would hold as many carriers.", "r²SCAN puts lutetium's filled 4f level too high, so it may form the valence top here or mix into it, where a real crystal's doesn't.", "The moments are held in their order, which a real crystal may have lost at 300 K. Another order, even of nearly the same energy, can halve or double a heavy mass.", "Values are capped at 50 mₑ. A heavier mass is only rough, and the interpolation's noise can make it far too light.", "Coordinates of k are in the reciprocal axes of the conventional cell.", "The remaining notes are on the crystal's structure and ground state.", "r²SCAN binds monovalent Cu in oxides too weakly against divalent Cu and the metal, by about 0.1 eV for each Cu atom in our test against measurement. So it makes Cu₂O unstable against CuO and Cu, though the real one is stable.", "Without a U, the gap in r²SCAN+rVV10 of a compound with moments on an open d shell can be several times too narrow.", "r²SCAN+rVV10 can choose the wrong magnetic order, or give one to a crystal that really has none."], "caution": "Some of these results are doubtful; see the notes after them.", "structure": {"cell": {"a": 6.441, "b": 7.844, "c": 12.94, "alpha": 102.75, "beta": 91.58, "gamma": 101.37}, "sites": [["N", "2i", 0.2158, 0.8909, 0.0504], ["H", "2i", 0.0033, 0.9457, 0.3653], ["H", "2i", 0.0799, 0.6302, 0.9804], ["H", "2i", 0.1083, 0.2247, 0.2963], ["H", "2i", 0.1444, 0.8242, 0.2715], ["H", "2i", 0.1585, 0.2982, 0.4211], ["H", "2i", 0.2175, 0.8918, 0.5152], ["H", "2i", 0.3802, 0.9946, 0.4275], ["H", "2i", 0.3271, 0.2722, 0.8338], ["H", "2i", 0.3647, 0.5113, 0.0613], ["Lu", "2i", 0.4283, 0.5751, 0.6475], ["Cu", "1a", 0, 0, 0], ["C", "2i", 0.0869, 0.8349, 0.3505], ["C", "2i", 0.0734, 0.3322, 0.6487], ["C", "2i", 0.2124, 0.7166, 0.0319], ["C", "2i", 0.2707, 0.873, 0.4351], ["C", "2i", 0.2702, 0.9173, 0.7745], ["C", "2i", 0.3518, 0.1997, 0.1193], ["C", "2i", 0.3733, 0.6535, 0.0746], ["C", "2i", 0.3743, 0.0107, 0.1123], ["C", "2i", 0.3884, 0.7226, 0.4151], ["C", "2i", 0.4559, 0.0422, 0.8437], ["C", "2i", 0.4574, 0.2252, 0.8653], ["O", "2i", 0.0893, 0.9222, 0.8045], ["O", "2i", 0.1367, 0.3626, 0.5603], ["O", "2i", 0.153, 0.4391, 0.7342], ["O", "2i", 0.2038, 0.2206, 0.0598], ["O", "2i", 0.2215, 0.2863, 0.3525], ["O", "2i", 0.3087, 0.8243, 0.6864], ["O", "2i", 0.4491, 0.671, 0.3244], ["O", "2i", 0.4235, 0.6424, 0.4875], ["O", "2i", 0.4779, 0.3269, 0.1787]], "relaxed_in": "r²SCAN+rVV10", "starting_structure": "a measured one from the Crystallography Open Database"}, "values": {"electron_mass_mₑ": "over 50", "electron_masses_by_direction_mₑ": {"at 2° from b": 20, "at 5° from the normal to the bc plane": "over 50", "normal to the ab plane": "over 50"}, "electron_mass_within_layers_mₑ": "over 50", "electron_density_of_states_mass_mₑ": 8.7, "effective_density_of_conduction_states_at_300_K_per_cm3": 6.4e+20, "conduction_bottom_at": "zone-boundary point k = (0, 0.5, 0)", "distance_to_the_next_conduction_band_of_its_spin_eV": 0.52, "distance_to_the_conduction_bottom_of_the_other_spin_eV": 0.55, "hole_mass_mₑ": 29, "hole_masses_by_direction_mₑ": {"at 2° from [1−10]": 16, "at 13° from [110]": 26, "normal to the ab plane": "over 50"}, "hole_mass_within_layers_mₑ": 35, "hole_density_of_states_mass_mₑ": 6.6, "effective_density_of_valence_states_at_300_K_per_cm3": 4.2e+20, "valence_top_at": "zone-boundary point k = (0.5, 0, −0.5)", "distance_to_the_next_valence_band_of_its_spin_eV": 0.71, "distance_to_the_valence_top_of_the_other_spin_eV": 0.34}, "ground_state": {"method": "r²SCAN+rVV10", "program": "dft", "energy_above_hull_meV_per_atom": 154, "magnetic_order": "ferromagnetic", "kind_of_order_is_decided_in_this_method": false}, "notes_on_the_results": {"notes": ["Electrons, whose edge lies at the zone-boundary point k = (0, 0.5, 0): 20.4 mₑ at 2° from b, 110 at 5° from the normal to the bc plane and 88000 normal to the ab plane, with a harmonic mean of 51. Within the layers the mass runs from 77 mₑ at 24° from a to 230 at 5° from [111], with a harmonic mean of 120. Their density-of-states mass, that of one band with both spins which would hold as many carriers as all their valleys do, is 8.65 mₑ. At the edge's own wavevector, the next band of its spin lies 0.59 eV higher. Among the states within 0.1 eV of the edge, that vertical distance falls to about 0.52 eV. The other spin's edge lies about 0.55 eV higher.", "Holes, whose edge lies at the zone-boundary point k = (0.5, 0, −0.5): 15.5 mₑ at 2° from [1−10], 26.2 at 13° from [110] and 9500 normal to the ab plane, with a harmonic mean of 29.2. Within the layers the mass runs from 19.4 mₑ at 6° from a to 170 at 13° from [111], with a harmonic mean of 34.7, or 27.9 with the heavier counted as 50. Their density-of-states mass, that of one band with both spins which would hold as many carriers as all their valleys do, is 6.56 mₑ. At the edge's own wavevector, the next band of its spin lies 0.78 eV lower. Among the states within 0.1 eV of the edge, that vertical distance falls to about 0.71 eV. The other spin's edge lies about 0.34 eV lower.", "HSE06 puts the conduction bottom at zone-boundary point k = (0.5, 0, −0.5), so the electrons' masses may differ from these.", "The gap of these bands, 1.92 eV, is well under HSE06's, 4.12, but HSE06 can overstate the gaps of such compounds, so either may be the nearer.", "The remaining notes are on the crystal's structure and ground state.", "The magnetic order is undecided, since the lowest states are too close to rank with confidence.", "The gap depends on the order: in r²SCAN+rVV10 and on the same k-points, another state, with opposed spins and no net moment, has a gap that is 0.06 eV wider."], "on_the_method": {"known_error": "We have no test on magnets or on bands as narrow as its electrons' and holes', whose masses depend strongly on the functional, and whose real carriers often hop as small polarons."}}, "run_times": {"this_property": ["r²SCAN+rVV10 single point with band energies, 4 runs (63 atoms, 72 k-points, spin-polarised): from 84 s (bands at 51 k-points) to 3.6 min (bands at 320 k-points) on 16 vCPUs (AMD EPYC), summing to 10 min.", "BoltzTraP2, band interpolation and Boltzmann transport (63 atoms, 3 bands, 51 irreducible k-points): 2 s on 4 vCPUs (AMD EPYC).", "Together these used 2.7 vCPU-hours."]}}